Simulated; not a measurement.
{"formula": "Ba5Ir2O9", "space_group": "P321", "property": "large polarons", "method": {"name": "r²SCAN, by Fröhlich's model and Feynman's solution of it, from the band masses, the Born charges and the vibrations at Γ", "program": "dft", "known_error": "In our tests on six simple semiconductors and halides, the electrons' coupling lay within 20% of the value that follows from measurements in five (listed by Devreese, arXiv:cond-mat/0004497) and was half of it in CuCl (whose measured phonon we took from memory), and holes, edges of d or f bands and compounds of Pb, Bi or Po weren't tested."}, "notes": ["Spin–orbit coupling is left out. Where an edge is made of the levels of Ir, other than s levels, it can change that carrier's mass severalfold, and the other values change with the mass.", "Masses are in electron masses, at the polar phonons' energy from each band edge, and α is the Fröhlich coupling. The model leaves out short-range forces, which can trap a carrier whatever its α."], "caution": "Some of these results are doubtful; see the notes after them.", "structure": {"cell": {"a": 10.173, "c": 8.882}, "sites": [["Ba", "1a", 0, 0, 0], ["Ba", "2d", "1/3", "2/3", 0.2463], ["Ba", "3e", 0.6342, 0, 0], ["Ba", "3f", 0.6717, 0, 0.5], ["Ba", "6g", 0.0335, 0.3371, 0.7351], ["Ir", "2c", 0, 0, 0.3598], ["Ir", "2d", "1/3", "2/3", 0.6052], ["Ir", "2d", "1/3", "2/3", 0.8854], ["O", "3f", 0.1596, 0, 0.5], ["O", "6g", 0.0076, 0.8402, 0.2272], ["O", "6g", 0.1604, 0.6503, 0.7455], ["O", "6g", 0.1802, 0.4966, 0.0182], ["O", "6g", 0.1816, 0.5028, 0.4724]], "relaxed_in": "r²SCAN", "starting_structure": "a guess, made by putting other elements into another crystal's structure, and relaxing or resizing it with learned potentials"}, "values": {"electron_frohlich_coupling": 9.47, "electron_polaron_binding_meV": null, "electron_polaron_mass_m_e": null, "hole_frohlich_coupling": 5.55, "hole_polaron_binding_meV": null, "hole_polaron_mass_m_e": null, "mean_longitudinal_polar_phonon_meV": 38}, "ground_state": {"method": "r²SCAN", "program": "dft", "energy_above_hull_meV_per_atom": 0, "magnetic_order": "none"}, "notes_on_the_results": {"notes": ["ε∞ is 5.28 and ε₀ is 18.4, and 1/ε∞ − 1/ε₀, as a mean over directions, is 0.137. The longitudinal polar modes that screen most lie between 16 and 71 meV. One mean stands for them only roughly.", "Electrons, at A: the conductivity mass is 4.4, and α uses ⟨√m⟩² = 11. Summed over the polar modes, α is 9.47, and with a mean phonon of 37 meV the length √(ħ/2mω) is 3.1 Å. The polaron is bound by 460 meV, and its mass is 2900. With the band's anisotropy, the coupling is taken to add to the polaron's mass as α = 14.35 would in a round band. By direction and band, the masses run from about 1.9 to 89 or more, so one mass stands for them only roughly. The polaron's binding and mass count as no value, since so strongly coupled a carrier may well trap itself and hop, which a large polaron's model doesn't describe.", "Holes, at M: the conductivity mass is 3.8, and α uses ⟨√m⟩² = 4.2. Summed over the polar modes, α is 5.55, and with a mean phonon of 38 meV the length √(ħ/2mω) is 4.9 Å. The polaron is bound by 232 meV, and its mass is 25. The polaron's binding and mass count as no value, since so strongly coupled a carrier may well trap itself and hop, which a large polaron's model doesn't describe.", "With so narrow a calculated gap, ε∞ and a light band's mass can be far off, and the polarons' values with them.", "The remaining notes are on the crystal's structure and ground state.", "The ground state's band edges weren't searched for again with spin–orbit coupling, so its gap with that may be too wide.", "In r²SCAN, a gap as narrow as this crystal's is often half the real one, or less."]}, "run_times": {"this_property": ["r²SCAN DFPT Γ-point phonons, permittivity and Born charges with their ground state (48 atoms, 80 k-points, further k-points of its own for the field's response): 16 min on 16 vCPUs (AMD EPYC).", "r²SCAN single point with band energies, 2 runs (48 atoms, 36 k-points): 72 s (bands at 56 k-points) and 81 s (bands at 98 k-points) on 16 vCPUs (AMD EPYC).", "Together these used 5.0 vCPU-hours."]}}